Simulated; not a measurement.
{"series": "exchange with a surface group, as the reaction changes (crystal: In₀.₂₅Ga₀.₇₅N; face: (0001); cover of the other sites: H; other atom's group: H; at a surface Ga atom, with one top atom in four uncovered)", "what_changes": "the reaction", "about": "These values are gathered from the members' own records, and the series may have further members that aren't given here. A pair of members is compared in the methods that have both. The methods disagree on it if two put it in opposite orders, each by more than any stated margin, and it's otherwise too close to tell if one is within that margin. Signs are counted likewise. A percentage is null where the mean size is within the margin. Agreement between methods doesn't show that they're right.", "quantities": [{"quantity": "the barrier from the lowest earlier minimum on the surface to the saddle, in eV", "methods_and_checks": ["Plane-wave PAW DFT on slabs in the DFT code, with no zero-point terms. A learned potential proposed the structures, r²SCAN+rVV10 converged them, and any other method is a single point on those. This sort of step hasn't been checked against measurements. Where 17 of our saddles' energies from the gas were set against experiments, mostly for small molecules on silicon and metals, r²SCAN+rVV10 was off by 0.38 eV on average (70% of their mean size), and too low in 16. On the same structures the error was 0.30 eV (55%) in rev-vdW-DF2, 0.28 eV (51%) in RPBE. RPBE has no dispersion term, so can put a state that dispersion binds, as it does a large adsorbed molecule, far too high. The methods' agreement is therefore also counted without it."], "members": [{"member": "Mg(C₅H₅)₂(g) + NH₂* → NH(MgC₅H₅)* + C₅H₆(g)", "note": "Its own record lists a doubt. Its path starts with one bond already parted, for which no saddle was located.", "r²SCAN+rVV10": 1.37, "HSE06-D3(BJ)": 1.49, "rev-vdW-DF2": 1.25, "RPBE": 1.23}, {"member": "NH₃(g) + CH₃* → NH₂* + CH₄(g)", "r²SCAN+rVV10": 1.46, "HSE06-D3(BJ)": 1.54, "rev-vdW-DF2": 1.41, "RPBE": 1.46, "ωB97M-V": 1.66}], "agreement": {"margin": 0.03, "all methods but RPBE": {"on_each_member's_sign": {"agree": 2, "disagree": 0}, "on_each_pair's_order": {"agree": 1, "disagree": 0}}, "all methods": {"on_each_member's_sign": {"agree": 2, "disagree": 0}, "on_each_pair's_order": {"agree": 1, "disagree": 0}}, "HSE06-D3(BJ) against r²SCAN+rVV10": {"on_each_member's_sign": {"agree": 2, "disagree": 0}, "on_each_pair's_order": {"agree": 1, "disagree": 0}, "mean_difference": 0.1, "mean_absolute_difference_as_percent_of_the_mean_size": 7.1, "mean_absolute_difference_in_changes_between_members_as_percent_of_their_mean_size": 44.4}, "rev-vdW-DF2 against r²SCAN+rVV10": {"on_each_member's_sign": {"agree": 2, "disagree": 0}, "on_each_pair's_order": {"agree": 1, "disagree": 0}, "mean_difference": -0.085, "mean_absolute_difference_as_percent_of_the_mean_size": 6.0, "mean_absolute_difference_in_changes_between_members_as_percent_of_their_mean_size": 77.8}, "RPBE against r²SCAN+rVV10": {"on_each_member's_sign": {"agree": 2, "disagree": 0}, "on_each_pair's_order": {"agree": 1, "disagree": 0}, "mean_difference": -0.07, "mean_absolute_difference_as_percent_of_the_mean_size": 4.9, "mean_absolute_difference_in_changes_between_members_as_percent_of_their_mean_size": 155.6}}}, {"quantity": "the largest rise on the whole way from the reactants to the products, any desorption included, in eV", "methods_and_checks": ["Plane-wave PAW DFT on slabs in the DFT code, with no zero-point terms. A learned potential proposed the structures, r²SCAN+rVV10 converged them, and any other method is a single point on those. This sort of step hasn't been checked against measurements. Where 17 of our saddles' energies from the gas were set against experiments, mostly for small molecules on silicon and metals, r²SCAN+rVV10 was off by 0.38 eV on average (70% of their mean size), and too low in 16. On the same structures the error was 0.30 eV (55%) in rev-vdW-DF2, 0.28 eV (51%) in RPBE. RPBE has no dispersion term, so can put a state that dispersion binds, as it does a large adsorbed molecule, far too high. The methods' agreement is therefore also counted without it."], "members": [{"member": "Mg(C₅H₅)₂(g) + NH₂* → NH(MgC₅H₅)* + C₅H₆(g)", "note": "Its own record lists a doubt. Its path starts with one bond already parted, for which no saddle was located.", "r²SCAN+rVV10": 1.9, "HSE06-D3(BJ)": 2.03, "rev-vdW-DF2": 1.61, "RPBE": 1.23}, {"member": "NH₃(g) + CH₃* → NH₂* + CH₄(g)", "r²SCAN+rVV10": 1.46, "HSE06-D3(BJ)": 1.54, "rev-vdW-DF2": 1.41, "RPBE": 1.46, "ωB97M-V": 1.66}], "agreement": {"margin": 0.03, "all methods but RPBE": {"on_each_member's_sign": {"agree": 2, "disagree": 0}, "on_each_pair's_order": {"agree": 1, "disagree": 0}}, "all methods": {"on_each_member's_sign": {"agree": 2, "disagree": 0}, "on_each_pair's_order": {"agree": 0, "disagree": 1}}, "HSE06-D3(BJ) against r²SCAN+rVV10": {"on_each_member's_sign": {"agree": 2, "disagree": 0}, "on_each_pair's_order": {"agree": 1, "disagree": 0}, "mean_difference": 0.105, "mean_absolute_difference_as_percent_of_the_mean_size": 6.2, "mean_absolute_difference_in_changes_between_members_as_percent_of_their_mean_size": 11.4}, "rev-vdW-DF2 against r²SCAN+rVV10": {"on_each_member's_sign": {"agree": 2, "disagree": 0}, "on_each_pair's_order": {"agree": 1, "disagree": 0}, "mean_difference": -0.17, "mean_absolute_difference_as_percent_of_the_mean_size": 10.1, "mean_absolute_difference_in_changes_between_members_as_percent_of_their_mean_size": 54.5}, "RPBE against r²SCAN+rVV10": {"on_each_member's_sign": {"agree": 2, "disagree": 0}, "on_each_pair's_order": {"agree": 0, "disagree": 1}, "mean_difference": -0.335, "mean_absolute_difference_as_percent_of_the_mean_size": 19.9, "mean_absolute_difference_in_changes_between_members_as_percent_of_their_mean_size": 152.3}}}, {"quantity": "the saddle's energy from the gas, in eV", "methods_and_checks": ["Plane-wave PAW DFT on slabs in the DFT code, with no zero-point terms. A learned potential proposed the structures, r²SCAN+rVV10 converged them, and any other method is a single point on those. This sort of step hasn't been checked against measurements. Where 17 of our saddles' energies from the gas were set against experiments, mostly for small molecules on silicon and metals, r²SCAN+rVV10 was off by 0.38 eV on average (70% of their mean size), and too low in 16. On the same structures the error was 0.30 eV (55%) in rev-vdW-DF2, 0.28 eV (51%) in RPBE. RPBE has no dispersion term, so can put a state that dispersion binds, as it does a large adsorbed molecule, far too high. The methods' agreement is therefore also counted without it."], "members": [{"member": "Mg(C₅H₅)₂(g) + NH₂* → NH(MgC₅H₅)* + C₅H₆(g)", "note": "Its own record lists a doubt. Its path starts with one bond already parted, for which no saddle was located.", "r²SCAN+rVV10": -0.28, "HSE06-D3(BJ)": -0.49, "rev-vdW-DF2": -0.21, "RPBE": 1.09}, {"member": "NH₃(g) + CH₃* → NH₂* + CH₄(g)", "r²SCAN+rVV10": -0.31, "HSE06-D3(BJ)": -0.23, "rev-vdW-DF2": -0.14, "RPBE": 0.47, "ωB97M-V": -0.14}], "agreement": {"margin": 0.03, "all methods but RPBE": {"on_each_member's_sign": {"agree": 2, "disagree": 0}, "on_each_pair's_order": {"agree": 0, "disagree": 0, "too_close_to_tell": 1}}, "all methods": {"on_each_member's_sign": {"agree": 0, "disagree": 2}, "on_each_pair's_order": {"agree": 0, "disagree": 1}}, "HSE06-D3(BJ) against r²SCAN+rVV10": {"on_each_member's_sign": {"agree": 2, "disagree": 0}, "on_each_pair's_order": {"agree": 0, "disagree": 0, "too_close_to_tell": 1}, "mean_difference": -0.065, "mean_absolute_difference_as_percent_of_the_mean_size": 49.2, "mean_absolute_difference_in_changes_between_members_as_percent_of_their_mean_size": null}, "rev-vdW-DF2 against r²SCAN+rVV10": {"on_each_member's_sign": {"agree": 2, "disagree": 0}, "on_each_pair's_order": {"agree": 0, "disagree": 0, "too_close_to_tell": 1}, "mean_difference": 0.12, "mean_absolute_difference_as_percent_of_the_mean_size": 40.7, "mean_absolute_difference_in_changes_between_members_as_percent_of_their_mean_size": null}, "RPBE against r²SCAN+rVV10": {"on_each_member's_sign": {"agree": 0, "disagree": 2}, "on_each_pair's_order": {"agree": 0, "disagree": 0, "too_close_to_tell": 1}, "mean_difference": 1.08, "mean_absolute_difference_as_percent_of_the_mean_size": 364.4, "mean_absolute_difference_in_changes_between_members_as_percent_of_their_mean_size": null}}}, {"quantity": "the reaction energy, in eV", "methods_and_checks": ["Plane-wave PAW DFT on slabs in the DFT code, with no zero-point terms. A learned potential proposed the structures, r²SCAN+rVV10 converged them, and any other method is a single point on those. This sort of step hasn't been checked against measurements. Where 17 of our saddles' energies from the gas were set against experiments, mostly for small molecules on silicon and metals, r²SCAN+rVV10 was off by 0.38 eV on average (70% of their mean size), and too low in 16. On the same structures the error was 0.30 eV (55%) in rev-vdW-DF2, 0.28 eV (51%) in RPBE. RPBE has no dispersion term, so can put a state that dispersion binds, as it does a large adsorbed molecule, far too high. The methods' agreement is therefore also counted without it."], "members": [{"member": "Mg(C₅H₅)₂(g) + NH₂* → NH(MgC₅H₅)* + C₅H₆(g)", "note": "Its own record lists a doubt.", "r²SCAN+rVV10": 0.25, "HSE06-D3(BJ)": 0.06, "rev-vdW-DF2": 0.16, "RPBE": 0.36}, {"member": "NH₃(g) + CH₃* → NH₂* + CH₄(g)", "r²SCAN+rVV10": -0.71, "HSE06-D3(BJ)": -0.63, "rev-vdW-DF2": -0.66, "RPBE": -0.56, "ωB97M-V": -0.64}], "agreement": {"margin": 0.03, "all methods but RPBE": {"on_each_member's_sign": {"agree": 2, "disagree": 0}, "on_each_pair's_order": {"agree": 1, "disagree": 0}}, "all methods": {"on_each_member's_sign": {"agree": 2, "disagree": 0}, "on_each_pair's_order": {"agree": 1, "disagree": 0}}, "HSE06-D3(BJ) against r²SCAN+rVV10": {"on_each_member's_sign": {"agree": 2, "disagree": 0}, "on_each_pair's_order": {"agree": 1, "disagree": 0}, "mean_difference": -0.055, "mean_absolute_difference_as_percent_of_the_mean_size": 28.1, "mean_absolute_difference_in_changes_between_members_as_percent_of_their_mean_size": 28.1}, "rev-vdW-DF2 against r²SCAN+rVV10": {"on_each_member's_sign": {"agree": 2, "disagree": 0}, "on_each_pair's_order": {"agree": 1, "disagree": 0}, "mean_difference": -0.02, "mean_absolute_difference_as_percent_of_the_mean_size": 14.6, "mean_absolute_difference_in_changes_between_members_as_percent_of_their_mean_size": 14.6}, "RPBE against r²SCAN+rVV10": {"on_each_member's_sign": {"agree": 2, "disagree": 0}, "on_each_pair's_order": {"agree": 1, "disagree": 0}, "mean_difference": 0.13, "mean_absolute_difference_as_percent_of_the_mean_size": 27.1, "mean_absolute_difference_in_changes_between_members_as_percent_of_their_mean_size": 4.2}}}]}